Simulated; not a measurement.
{"series": "Grain boundaries in Mo (bcc): symmetric tilt about [11-2]", "what_changes": "the tilt angle, which is 0° on (1-10)", "about": "These values are gathered from the members' own records, and the series may have further members that aren't given here. A pair of members is compared in the methods that have both. The methods disagree on it if two put it in opposite orders, each by more than any stated margin, and it's otherwise too close to tell if one is within that margin. Signs are counted likewise. A percentage is null where the mean size is within the margin. Agreement between methods doesn't show that they're right.", "quantities": [{"quantity": "the boundary's energy, in J/m²", "methods_and_checks": ["DFT at 0 K in the DFT code, on the lowest form that a search with potentials found, but for any that was set aside. r²SCAN relaxed it, and PBEsol and RPBE are single points, scaled to their own bulk volumes. The parted faces keep the boundary's repeat, with no larger reconstruction, and may keep part of the boundary. This sort missed its lab check, of clean boundaries in metals. The median of three of our higher-energy boundaries stood for a polycrystal. The energies were measured hot, and ours are at 0 K. Works of separation are unchecked."], "members": [{"member": "23.1°, Σ75 (7-51)[11-2] symmetric tilt boundary", "r²SCAN": 2.057, "PBEsol": 2.014, "RPBE": 1.848}, {"member": "27.5°, Σ53 (6-41)[11-2] symmetric tilt boundary", "r²SCAN": 2.188, "PBEsol": 2.154, "RPBE": 1.966}, {"member": "30.4°, Σ87 (11 -7 2)[11-2] symmetric tilt boundary", "r²SCAN": 2.206, "PBEsol": 2.174, "RPBE": 1.981}, {"member": "38.6°, Σ55 (9-52)[11-2] symmetric tilt boundary", "r²SCAN": 2.218, "PBEsol": 2.174, "RPBE": 1.986}, {"member": "44.4°, Σ21 (4-21)[11-2] symmetric tilt boundary", "r²SCAN": 2.183, "PBEsol": 2.127, "RPBE": 1.949}, {"member": "52.2°, Σ31 (7-32)[11-2] symmetric tilt boundary", "r²SCAN": 2.084, "PBEsol": 2.022, "RPBE": 1.858}, {"member": "63.0°, Σ11 (113)[1-10] symmetric tilt boundary", "r²SCAN": 2.032, "PBEsol": 1.975, "RPBE": 1.803}, {"member": "70.0°, Σ73 (11 -3 4)[11-2] symmetric tilt boundary", "r²SCAN": 2.168, "PBEsol": 2.112, "RPBE": 1.93}, {"member": "78.5°, Σ15 (5-12)[11-2] symmetric tilt boundary", "r²SCAN": 2.164, "PBEsol": 2.108, "RPBE": 1.93}, {"member": "88.8°, Σ49 (9-14)[11-2] symmetric tilt boundary", "r²SCAN": 2.338, "PBEsol": 2.277, "RPBE": 2.087}, {"member": "101.5°, Σ5 (210)[001] symmetric tilt boundary", "r²SCAN": 2.16, "PBEsol": 2.093, "RPBE": 1.931}, {"member": "111.5°, Σ79 (11 1 6)[11-2] symmetric tilt boundary", "r²SCAN": 2.315, "PBEsol": 2.259, "RPBE": 2.07}, {"member": "117.0°, Σ33 (714)[11-2] symmetric tilt boundary", "r²SCAN": 2.231, "PBEsol": 2.192, "RPBE": 1.999}, {"member": "122.9°, Σ35 (513)[11-2] symmetric tilt boundary", "r²SCAN": 2.251, "PBEsol": 2.215, "RPBE": 2.019}, {"member": "135.6°, Σ7 (321)[-111] symmetric tilt boundary", "r²SCAN": 1.988, "PBEsol": 1.946, "RPBE": 1.777}, {"member": "143.8°, Σ83 (735)[11-2] symmetric tilt boundary", "note": "With all its atoms free, the cleaved cell's thin grains or its second boundary changed, and r²SCAN's work of separation was 4.45 J/m². So the half of it around that boundary was held, which can leave the work a few per cent high.", "r²SCAN": 2.1, "PBEsol": 2.05, "RPBE": 1.883}, {"member": "149.6°, Σ29 (423)[11-2] symmetric tilt boundary", "r²SCAN": 2.058, "PBEsol": 2.009, "RPBE": 1.846}, {"member": "156.9°, Σ25 (534)[11-2] symmetric tilt boundary", "r²SCAN": 1.945, "PBEsol": 1.875, "RPBE": 1.726}, {"member": "161.4°, Σ77 (645)[11-2] symmetric tilt boundary", "r²SCAN": 2.081, "PBEsol": 2.022, "RPBE": 1.854}, {"member": "164.5°, Σ55 (756)[11-2] symmetric tilt boundary", "r²SCAN": 2.116, "PBEsol": 2.056, "RPBE": 1.885}, {"member": "168.3°, Σ97 (978)[11-2] symmetric tilt boundary", "r²SCAN": 2.137, "PBEsol": 2.073, "RPBE": 1.899}, {"member": "180.0°, Σ3 (111)[1-10] symmetric tilt boundary", "r²SCAN": 2.026, "PBEsol": 1.957, "RPBE": 1.794}], "agreement": {"margin": 0.02, "all methods": {"on_each_member's_sign": {"agree": 22, "disagree": 0}, "on_each_pair's_order": {"agree": 202, "disagree": 0, "too_close_to_tell": 29}}, "PBEsol against r²SCAN": {"on_each_member's_sign": {"agree": 22, "disagree": 0}, "on_each_pair's_order": {"agree": 204, "disagree": 0, "too_close_to_tell": 27}, "mean_difference": -0.0528, "mean_absolute_difference_as_percent_of_the_mean_size": 2.5, "mean_absolute_difference_in_changes_between_members_as_percent_of_their_mean_size": 11.3}, "RPBE against r²SCAN": {"on_each_member's_sign": {"agree": 22, "disagree": 0}, "on_each_pair's_order": {"agree": 203, "disagree": 0, "too_close_to_tell": 28}, "mean_difference": -0.228, "mean_absolute_difference_as_percent_of_the_mean_size": 10.7, "mean_absolute_difference_in_changes_between_members_as_percent_of_their_mean_size": 10.1}}}, {"quantity": "the work of separation, in J/m²", "methods_and_checks": ["DFT at 0 K in the DFT code, on the lowest form that a search with potentials found, but for any that was set aside. r²SCAN relaxed it, and PBEsol and RPBE are single points, scaled to their own bulk volumes. The parted faces keep the boundary's repeat, with no larger reconstruction, and may keep part of the boundary. This sort missed its lab check, of clean boundaries in metals. The median of three of our higher-energy boundaries stood for a polycrystal. The energies were measured hot, and ours are at 0 K. Works of separation are unchecked."], "members": [{"member": "23.1°, Σ75 (7-51)[11-2] symmetric tilt boundary", "r²SCAN": 4.47, "PBEsol": 4.73, "RPBE": 3.84}, {"member": "27.5°, Σ53 (6-41)[11-2] symmetric tilt boundary", "r²SCAN": 4.4, "PBEsol": 4.66, "RPBE": 3.78}, {"member": "30.4°, Σ87 (11 -7 2)[11-2] symmetric tilt boundary", "r²SCAN": 4.42, "PBEsol": 4.69, "RPBE": 3.8}, {"member": "38.6°, Σ55 (9-52)[11-2] symmetric tilt boundary", "r²SCAN": 4.47, "PBEsol": 4.74, "RPBE": 3.84}, {"member": "44.4°, Σ21 (4-21)[11-2] symmetric tilt boundary", "r²SCAN": 4.47, "PBEsol": 4.76, "RPBE": 3.84}, {"member": "52.2°, Σ31 (7-32)[11-2] symmetric tilt boundary", "r²SCAN": 4.54, "PBEsol": 4.84, "RPBE": 3.9}, {"member": "63.0°, Σ11 (113)[1-10] symmetric tilt boundary", "r²SCAN": 4.6, "PBEsol": 4.9, "RPBE": 3.97}, {"member": "70.0°, Σ73 (11 -3 4)[11-2] symmetric tilt boundary", "r²SCAN": 4.52, "PBEsol": 4.82, "RPBE": 3.89}, {"member": "78.5°, Σ15 (5-12)[11-2] symmetric tilt boundary", "r²SCAN": 4.52, "PBEsol": 4.82, "RPBE": 3.89}, {"member": "88.8°, Σ49 (9-14)[11-2] symmetric tilt boundary", "r²SCAN": 4.39, "PBEsol": 4.69, "RPBE": 3.77}, {"member": "101.5°, Σ5 (210)[001] symmetric tilt boundary", "r²SCAN": 4.6, "PBEsol": 4.9, "RPBE": 3.96}, {"member": "111.5°, Σ79 (11 1 6)[11-2] symmetric tilt boundary", "r²SCAN": 4.38, "PBEsol": 4.67, "RPBE": 3.77}, {"member": "117.0°, Σ33 (714)[11-2] symmetric tilt boundary", "r²SCAN": 4.44, "PBEsol": 4.71, "RPBE": 3.82}, {"member": "122.9°, Σ35 (513)[11-2] symmetric tilt boundary", "r²SCAN": 4.44, "PBEsol": 4.7, "RPBE": 3.81}, {"member": "135.6°, Σ7 (321)[-111] symmetric tilt boundary", "r²SCAN": 4.53, "PBEsol": 4.79, "RPBE": 3.9}, {"member": "143.8°, Σ83 (735)[11-2] symmetric tilt boundary", "note": "With all its atoms free, the cleaved cell's thin grains or its second boundary changed, and r²SCAN's work of separation was 4.45 J/m². So the half of it around that boundary was held, which can leave the work a few per cent high.", "r²SCAN": 4.44, "PBEsol": 4.73, "RPBE": 3.82}, {"member": "149.6°, Σ29 (423)[11-2] symmetric tilt boundary", "r²SCAN": 4.52, "PBEsol": 4.8, "RPBE": 3.88}, {"member": "156.9°, Σ25 (534)[11-2] symmetric tilt boundary", "r²SCAN": 4.58, "PBEsol": 4.9, "RPBE": 3.96}, {"member": "161.4°, Σ77 (645)[11-2] symmetric tilt boundary", "r²SCAN": 4.47, "PBEsol": 4.78, "RPBE": 3.85}, {"member": "164.5°, Σ55 (756)[11-2] symmetric tilt boundary", "r²SCAN": 4.43, "PBEsol": 4.75, "RPBE": 3.82}, {"member": "168.3°, Σ97 (978)[11-2] symmetric tilt boundary", "r²SCAN": 4.37, "PBEsol": 4.7, "RPBE": 3.78}, {"member": "180.0°, Σ3 (111)[1-10] symmetric tilt boundary", "r²SCAN": 4.41, "PBEsol": 4.73, "RPBE": 3.82}], "agreement": {"margin": 0.04, "all methods": {"on_each_member's_sign": {"agree": 22, "disagree": 0}, "on_each_pair's_order": {"agree": 133, "disagree": 0, "too_close_to_tell": 98}}, "PBEsol against r²SCAN": {"on_each_member's_sign": {"agree": 22, "disagree": 0}, "on_each_pair's_order": {"agree": 139, "disagree": 0, "too_close_to_tell": 92}, "mean_difference": 0.291, "mean_absolute_difference_as_percent_of_the_mean_size": 6.5, "mean_absolute_difference_in_changes_between_members_as_percent_of_their_mean_size": 31.6}, "RPBE against r²SCAN": {"on_each_member's_sign": {"agree": 22, "disagree": 0}, "on_each_pair's_order": {"agree": 142, "disagree": 0, "too_close_to_tell": 89}, "mean_difference": -0.623, "mean_absolute_difference_as_percent_of_the_mean_size": 13.9, "mean_absolute_difference_in_changes_between_members_as_percent_of_their_mean_size": 17.7}}}, {"quantity": "the excess volume, in Å³/Å²", "methods_and_checks": ["DFT at 0 K in the DFT code, on the lowest form that a search with potentials found, but for any that was set aside. r²SCAN relaxed it, and PBEsol and RPBE are single points, scaled to their own bulk volumes. The parted faces keep the boundary's repeat, with no larger reconstruction, and may keep part of the boundary. This sort missed its lab check, of clean boundaries in metals. The median of three of our higher-energy boundaries stood for a polycrystal. The energies were measured hot, and ours are at 0 K. Works of separation are unchecked."], "members": [{"member": "23.1°, Σ75 (7-51)[11-2] symmetric tilt boundary", "r²SCAN": 0.2}, {"member": "27.5°, Σ53 (6-41)[11-2] symmetric tilt boundary", "r²SCAN": 0.27}, {"member": "30.4°, Σ87 (11 -7 2)[11-2] symmetric tilt boundary", "r²SCAN": 0.29}, {"member": "38.6°, Σ55 (9-52)[11-2] symmetric tilt boundary", "r²SCAN": 0.28}, {"member": "44.4°, Σ21 (4-21)[11-2] symmetric tilt boundary", "r²SCAN": 0.27}, {"member": "52.2°, Σ31 (7-32)[11-2] symmetric tilt boundary", "r²SCAN": 0.26}, {"member": "63.0°, Σ11 (113)[1-10] symmetric tilt boundary", "r²SCAN": 0.28}, {"member": "70.0°, Σ73 (11 -3 4)[11-2] symmetric tilt boundary", "r²SCAN": 0.26}, {"member": "78.5°, Σ15 (5-12)[11-2] symmetric tilt boundary", "r²SCAN": 0.27}, {"member": "88.8°, Σ49 (9-14)[11-2] symmetric tilt boundary", "r²SCAN": 0.3}, {"member": "101.5°, Σ5 (210)[001] symmetric tilt boundary", "r²SCAN": 0.24}, {"member": "111.5°, Σ79 (11 1 6)[11-2] symmetric tilt boundary", "r²SCAN": 0.3}, {"member": "117.0°, Σ33 (714)[11-2] symmetric tilt boundary", "r²SCAN": 0.3}, {"member": "122.9°, Σ35 (513)[11-2] symmetric tilt boundary", "r²SCAN": 0.3}, {"member": "135.6°, Σ7 (321)[-111] symmetric tilt boundary", "r²SCAN": 0.24}, {"member": "143.8°, Σ83 (735)[11-2] symmetric tilt boundary", "note": "With all its atoms free, the cleaved cell's thin grains or its second boundary changed, and r²SCAN's work of separation was 4.45 J/m². So the half of it around that boundary was held, which can leave the work a few per cent high.", "r²SCAN": 0.24}, {"member": "149.6°, Σ29 (423)[11-2] symmetric tilt boundary", "r²SCAN": 0.22}, {"member": "156.9°, Σ25 (534)[11-2] symmetric tilt boundary", "r²SCAN": 0.21}, {"member": "161.4°, Σ77 (645)[11-2] symmetric tilt boundary", "r²SCAN": 0.23}, {"member": "164.5°, Σ55 (756)[11-2] symmetric tilt boundary", "r²SCAN": 0.23}, {"member": "168.3°, Σ97 (978)[11-2] symmetric tilt boundary", "r²SCAN": 0.26}, {"member": "180.0°, Σ3 (111)[1-10] symmetric tilt boundary", "r²SCAN": 0.26}]}]}